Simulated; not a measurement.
{"property": "adsorption energy", "adsorbate": "Ru(chd)(CO)3", "adsorbate_name": "tricarbonyl(1,3-cyclohexadiene)ruthenium", "adsorbate_formula": "C9H8O3Ru", "surface": "bare Mo(110)", "series": ["Adsorption of compounds of Ru on bare Mo(110), changing the ligands", "Adsorption of Ru(chd)(CO)3 on the close-packed faces of bare metals, changing the metal", "Adsorption of Ru(chd)(CO)3 on the metals, nitrides and oxides that meet in selective deposition, changing the surface"], "definition": "The energy of the slab with one adsorbate, less those of the relaxed clean slab and the free adsorbate, so that a negative one means binding. It has no zero-point, thermal or spin–orbit term.", "method": "Plane-wave PAW DFT, with a dipole correction and Gaussian smearing of 0.2 eV, extrapolated to none. r²SCAN+rVV10 relaxed the slabs at a cutoff of 570 eV with a Γ-centred 3×3 mesh. rev-vdW-DF2 and vdW-DF2 each relaxed the lowest structure and its references again, with no search of its own (so a looser form may be lower in it) and with the slab scaled to its own lattice, at 510 eV (570 for vdW-DF2). The free adsorbate is in a box, at Γ with 0.01 eV of smearing, relaxed from a conformer that the learned potential OrbMol chose. The DFT code's cutoffs are the middle of a smooth edge, and its single points have its search for lower electronic states. The slab's runs have no spin, and that with the adsorbate was tested for a magnetic state.", "slab": "The slab was cut from the bulk crystal, with 4 atomic layers. The lowest 2 are held at the bulk's places. Its cell has 64 Mo, and one adsorbate on one side, which is 0.89 per nm².", "search": "The learned potential PET-MAD with D3 and another learned potential proposed poses from 240 starts and 48 further moves. DFT took a few steps in 14 trials, and went on to relax 5. The search was for the whole molecule, and didn't look for its reactions, whose products may lie much lower. A further search with PET-MAD, from 80 more starts, let the molecule's ligands slip on its metal, and DFT's trials include its best whole poses. Starts were put in contact, so a barrier may lie between the gas and a structure here.", "known_errors": "Against 16 measured energies of NH₃ and small organic molecules on Cu, Ag, Au and Pt, r²SCAN+rVV10 failed our check. It missed them by 0.22 eV on average (31% of their mean), always binding too strongly, and changes between like cases by 0.22 eV (42%). The other methods' errors in the energies were 11% in rev-vdW-DF2, 34% in vdW-DF2 and 55% in RPBE (4 cases). None of those adsorbates had Ru. Against the RPA on its own structures, on Cu, Ru, Mo and TiN, r²SCAN+rVV10 bound molecules more strongly by 0.42 eV on average (44%, in 38 cases), and atoms and radicals by 0.45 eV (12%, in 17). rev-vdW-DF2 did so by 21% and 13%. In 70 random cases, two searches that were at least as thorough as this one differed by over 0.05 eV in five (by up to 1.2 eV, or about 50%), and in a sixth only one of them found a minimum with the molecule whole. So a lower structure is missed in a few per cent or more. In 25 cases, 1.3 to 2 times the area moved the energy by 0.02 eV on average (1%), and 0.19 at most. On ten metallic faces two more held layers moved CO's and O's energies by 0.06 eV on average (2%), and by 0.13 at most.", "adsorption_energy_eV": {"r²SCAN+rVV10": -5.62, "rev-vdW-DF2": -5.11, "vdW-DF2": -2.62}, "agreement": "The 3 functionals agree on the sign. They span 3.00 eV, or 53% of r²SCAN+rVV10's value.", "log10_of_the_desorption_rate_per_s": {"about": "Only an estimate, which takes the binding energy for the barrier. Its prefactor of 1e16 per second is assumed, and could be off by two or three powers of ten. Each 0.1 eV of error in the energy is about another, and r²SCAN+rVV10 mostly binds too strongly, so the true rate is probably higher, and may lie outside the range. A reaction may come first.", "150 °C": {"r²SCAN+rVV10": -51, "range_over_the_functionals": [-51, -15]}, "300 °C": {"r²SCAN+rVV10": -33, "range_over_the_functionals": [-33, -7]}}, "in_r²SCAN+rVV10": {"geometry": {"about": "A bond here is a distance within 0.4 Å of the sum of two covalent radii, or 0.3 Å with H.", "binding": "Its Ru is bonded to 1 Mo of the surface; 3 of its C are each bonded to 3 Mo of the surface; 2 of its O are each bonded to 2 Mo of the surface; 1 of its O is bonded to 1 Mo of the surface.", "bonds_to_the_surface": {"adsorbate Ru (which had bonds to 7 C) to surface Mo": {"ang": [2.74], "bond_index_ICOBI": [0.21]}, "adsorbate C (which had bonds to 1 O and 1 Ru) to surface Mo": {"ang": [2.17, 2.18, 2.19, 2.19, 2.21, 2.22, 2.32, 2.32, 2.49], "bond_index_ICOBI": [0.53, 0.51, 0.38, 0.55, 0.36, 0.36, 0.4, 0.39, 0.27]}, "adsorbate O (which had bonds to 1 C) to surface Mo": {"ang": [2.15, 2.17, 2.17, 2.27, 2.28], "bond_index_ICOBI": [0.33, 0.32, 0.36, 0.29, 0.28]}}, "height_of_its_lowest_C_over_the_outermost_Mo_ang": 1.38, "its_most_changed_bonds_free_and_adsorbed_ang": {"C–O": [[1.146, 1.339], [1.146, 1.339], [1.146, 1.267]], "Ru–C": [[1.914, 2.028], [1.914, 2.005], [1.907, 1.991], [2.223, 2.261]], "C–C": [[1.434, 1.419], [1.415, 1.425], [1.433, 1.423], [1.514, 1.506]]}, "largest_move_in_the_slab_but_for_H_ang": {"Mo": 0.22}, "shortest_distance_to_its_periodic_images_ang": 5.59}, "parts_of_the_energy_eV": {"straining_the_slab": 0.79, "straining_the_adsorbate": 4.76, "between_its_periodic_images_without_the_slab": 0.01, "joining_the_two_in_those_shapes": -11.18}, "rVV10's_term_within_the_whole_eV": -1.07, "bader_charges_e": {"net_on_the_adsorbate's_atoms": -2.99, "at_its_closest_bonds_before_and_after": {"adsorbate Ru (which had bonds to 7 C)": [0.85, 0.69], "adsorbate O (which had bonds to 1 C)": [-1.19, -1.16], "adsorbate C (which had bonds to 1 O and 1 Ru)": [0.99, -0.13], "surface Mo": [-0.07, 0.35]}}, "dipole_of_the_free_adsorbate_debye": 3.11, "work_function_clean_and_covered_eV": [4.74, 4.04], "d_band_centre_of_the_clean_site_from_the_fermi_level_eV": {"Mo": -0.22}, "other_relaxed_structures": [{"binding": "Its Ru is bonded to 2 Mo of the surface; 3 of its C are each bonded to 3 Mo of the surface; 2 of its O are each bonded to 2 Mo of the surface; 1 of its O is bonded to 1 Mo of the surface.", "closest_bonds": ["adsorbate Ru (which had bonds to 7 C) to surface Mo, 2.73 Å", "adsorbate C (which had bonds to 1 O and 1 Ru) to surface Mo, 2.12 Å"], "energy_from_the_same_zero_eV": -5.53}, {"binding": "3 of its C are each bonded to 3 Mo of the surface; 2 of its O are each bonded to 1 Mo of the surface; 1 of its O is bonded to 2 Mo of the surface.", "closest_bonds": ["adsorbate C (which had bonds to 1 O and 1 Ru) to surface Mo, 2.11 Å", "adsorbate C (which had bonds to 1 O and 1 Ru) to surface Mo, 2.15 Å"], "energy_from_the_same_zero_eV": -5.5}, {"binding": "It is split into C8H8O2Ru (bonded to the surface's Mo) and CO (bonded to the surface's Mo). Within the adsorbate 1 Ru–C bond opened.", "energy_from_the_same_zero_eV": -5.61}], "structure": {"about": "In Å, from the slab's nearest atom, with z along the outward normal.", "cell_ang": [[10.891, 0.0, 0.0], [-3.63, 10.268, 0.0], [0.0, 0.0, 28.0]], "adsorbate": ["Ru 2.77 1.96 2.33", "C 0.63 1.87 4.60", "C 1.26 0.47 4.57", "C 2.69 0.53 4.08", "C 3.52 1.65 4.36", "C 2.90 2.92 4.27", "C 1.52 2.89 3.94", "H 0.45 2.19 5.64", "H -0.35 1.86 4.11", "H 1.25 0.02 5.57", "H 0.69 -0.19 3.92", "H 3.18 -0.42 3.92", "H 4.60 1.55 4.47", "H 3.48 3.84 4.32", "H 1.06 3.83 3.66", "C 1.14 1.25 1.44", "O -0.16 1.22 1.76", "C 4.44 1.01 1.67", "O 5.25 0.20 2.21", "C 2.88 3.74 1.41", "O 2.47 4.96 1.77"], "nearest_atoms_of_the_slab": ["Mo 0.00 0.00 0.00", "Mo 3.69 5.23 0.00", "Mo 1.74 2.68 -0.10", "Mo 5.52 0.00 0.07", "Mo 4.54 2.65 0.22", "Mo 0.91 5.25 0.13", "Mo -0.95 2.60 0.13", "Mo 2.68 0.06 0.19", "Mo 2.73 7.77 -0.02", "Mo -2.73 0.05 -0.03", "Mo 2.76 3.94 -2.17", "Mo 0.90 1.30 -2.17", "Mo 7.26 2.62 0.00", "Mo 3.63 -2.49 -0.01", "Mo 3.63 1.34 -2.08"]}}, "as_the_other_functionals_relaxed_it": {"rev-vdW-DF2": {"lattice_longer_by_percent": 0.1, "bond_from_its_Ru_to_Mo_ang": 2.75}, "vdW-DF2": {"lattice_longer_by_percent": 2.7, "binding": "1 of its C is bonded to 2 Mo of the surface; 2 of its C are each bonded to 3 Mo of the surface; 2 of its O are each bonded to 2 Mo of the surface; 1 of its O is bonded to 1 Mo of the surface.", "bond_from_its_C_to_Mo_ang": 2.18}}, "orbital_levels_from_the_vacuum_eV": {"about": "An empty level within 1.2 eV of the vacuum is left out.", "r²SCAN+rVV10": {"free_adsorbate": {"highest_filled": -5.76, "lowest_empty": -1.55}}}, "runs_below": "They are those on the slab with its adsorbate, and any that ran out of memory. The references' had like inputs, and are left out with their warnings. The first steps were stopped after six on purpose, which the DFT code can call a failure.", "run_times": ["relaxations with a learned potential, and not DFT (85 atoms): 36 s on one shared H100.", "search for poses with the learned potential PET-MAD-S 1.6.0 and D3, 2 runs (85 atoms): 932 to 1,032 s each on 16 vCPUs (AMD EPYC).", "r²SCAN+rVV10 first steps from several poses in the DFT code, 4 runs (85 atoms): 1,105 to 6,741 s each on 8 vCPUs (AMD EPYC, Intel Xeon).", "r²SCAN+rVV10 relaxation, 6 runs (85 atoms): 608 to 3,308 s each on 8 vCPUs (AMD EPYC).", "r²SCAN+rVV10 single point (85 atoms): 1,333 s on 16 vCPUs (AMD EPYC).", "r²SCAN+rVV10 single point, 3 runs (85 atoms): 391 to 476 s each on 8 vCPUs (AMD EPYC).", "run in the DFT code that needed more memory, 2 runs: 161 to 310 s each on 8 vCPUs (AMD EPYC).", "rev-vdW-DF2 relaxation (85 atoms): 988 s on 8 vCPUs (AMD EPYC).", "rev-vdW-DF2 single point (85 atoms): 167 s on 8 vCPUs (AMD EPYC).", "vdW-DF2 relaxation (85 atoms): 981 s on 16 vCPUs (AMD EPYC).", "vdW-DF2 single point (85 atoms): 119 s on 16 vCPUs (AMD EPYC)."]}